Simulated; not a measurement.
{"formula": "Co2NiPt8", "space_group": "C2/m", "property": "orbital make-up of the electronic states", "method": {"name": "r²SCAN, with Löwdin's projections of the states", "program": "our DFT code", "known_error": "In our tests on 61 crystals, our DFT code and VASP agreed within 0.05 eV on a centre and 1 point on a share nine times in ten, but another choice of orbitals often changes a share by 10 to 60% of itself, and typically moves a centre by 0.1 eV, or by 0.3 for an early metal's d and 0.7 for a metal's p."}, "notes": ["Our DFT code projects the states on free atoms' orbitals, made orthogonal by Löwdin's method, and our own script averages over energy, so counts and shares are approximate.", "A shell's centre is the mean energy of the middle 80% of its filled states, over all its element's atoms, and its marks are the means around their 10% and 90% points. Its count includes its share of the bonds, so a formally empty shell has one too.", "Energies are from the Fermi level, and states are counted down to −12 eV. A shell may have gaps between its marks, so its centre is a mean and needn't be a level. Weight in a distant band can pull a mark far out, and the centre too.", "Densities of states are of both spins, and are converged to about 5%, except beside narrow peaks and in dips. Those at the Fermi level are averaged over about 0.1 eV, so beside a steep edge they take in its tail.", "The rest of the states lies in shells that aren't named, such as most elements' outer s, or in no orbital, as between the atoms. Most metals' empty p shells aren't projected on, so their neighbours' counts and shares take in part of that weight.", "These states are calculated without spin–orbit coupling, which would split Pt 5d.", "The remaining notes are on the crystal's structure and ground state.", "r²SCAN puts the magnetic metals Cr, Fe and Co too low in energy beside many of their compounds, so one that has been made can seem unstable, most of all where that element is among its competing phases.", "r²SCAN can give a metal moments that are too large, or that the real one lacks, and can choose the wrong order."], "structure": {"cell": {"a": 13.892, "b": 3.861, "c": 6.082, "beta": 105.04}, "sites": [["Co", "4i", 0.2722, 0, 0.3654], ["Ni", "2a", 0, 0, 0], ["Pt", "4i", 0.0962, 0, 0.4535], ["Pt", "4i", 0.1803, 0, 0.916], ["Pt", "4i", 0.3593, 0, 0.8063], ["Pt", "4i", 0.4528, 0, 0.2693]], "relaxed_in": "r²SCAN", "starting_structure": "a calculated one from the Alexandria database"}, "values": {"filled_shells": {"Co 3d": {"electrons_per_atom": 7.6, "centre_eV": -2.81, "lower_mark_eV": -5.2, "upper_mark_eV": -0.6}, "Ni 3d": {"electrons_per_atom": 8.7, "centre_eV": -2.01, "lower_mark_eV": -4.2, "upper_mark_eV": -0.5}, "Pt 5d": {"electrons_per_atom": 9.0, "centre_eV": -3.57, "lower_mark_eV": -6.2, "upper_mark_eV": -0.9}}, "states_at_the_fermi_level_per_eV_per_atom": 0.9, "mean_states_per_eV_per_atom_in_ranges_from_the_fermi_level": {"−1.5 to 0 eV": 1.3, "−0.3 to 0 eV": 1.0, "0 to 0.3 eV": 0.85, "0 to 1.5 eV": 0.71}, "shares_at_the_fermi_level_percent": {"Pt 5d": 59, "Co 3d": 22, "Ni 3d": 12, "the rest": 8}, "states_at_the_fermi_level_per_eV_per_atom_of_its_element": {"Co 3d": 1.09, "Ni 3d": 1.17, "Pt 5d": 0.73}}, "ground_state": {"method": "r²SCAN", "program": "our DFT code", "energy_above_hull_meV_per_atom": 31, "magnetic_order": "ferromagnetic"}, "notes_on_the_results": {"notes": ["Within 1.5 eV of the Fermi level the density of states, per eV and atom and averaged over about 0.1 eV, is highest (1.53) at −1.25 eV. Within 1.5 eV of the Fermi level it is lowest (0.31) at the upper end of that range."]}, "run_times": {"this_property": ["Our DFT code, r²SCAN single point with density of states, with its SCF unconverged (11 atoms, 600 k-points, 3,564-point k-mesh for the density of states, spin-polarised): 5.7 min on 16 vCPUs (AMD EPYC).", "Our DFT code, r²SCAN single point with density of states (11 atoms, 600 k-points, 3,564-point k-mesh for the density of states, spin-polarised): 4.7 min on 32 vCPUs (AMD EPYC).", "Together these used 4.0 vCPU-hours."]}}